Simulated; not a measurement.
{"formula": "CaRhPdGa2", "space_group": "I-4m2", "property": "plasma frequency and Fermi velocity", "method": {"name": "r²SCAN", "program": "The DFT code and BoltzTraP2 26.3.1", "known_error": "In our tests on 28 metals, its plasma frequencies missed the measured ones by 13% in the median and were mostly too high, most of all in the magnets Fe and FeSn, at 1.7 and 2.6 times the measured."}, "notes": ["BoltzTraP2 interpolated the bands from 210 irreducible k-points. The sums over the Fermi surface are at 300 K, without spin–orbit coupling. The plasma frequency is Drude's, unscreened. All electrons are taken to have one mean free path λ, which isn't calculated. Correlations that make electrons heavier are left out."], "structure": {"cell": {"a": 4.187, "c": 10.454}, "sites": [["Ca", "2a", 0, 0, 0], ["Rh", "2c", 0, 0.5, 0.25], ["Pd", "2d", 0, 0.5, 0.75], ["Ga", "4e", 0, 0, 0.3757]], "relaxed_in": "r²SCAN", "starting_structure": "a calculated one from the Alexandria database"}, "values": {"plasma_frequency_eV": 4.87, "rms_fermi_velocity_1e5_m_per_s": 6.73, "resistivity_times_mean_free_path_1e-16_ohm_m2": 14.5, "lowest_plasma_frequency_eV": 4.42, "highest_plasma_frequency_eV": 5.67, "resistivity_times_mean_free_path_along_best_axis_1e-16_ohm_m2": 11.4, "resistivity_times_mean_free_path_along_worst_axis_1e-16_ohm_m2": 16.7}, "ground_state": {"method": "r²SCAN", "program": "dft", "energy_above_hull_meV_per_atom": 8, "magnetic_order": "none"}, "notes_on_the_results": {"notes": ["The plasma frequency is 4.42 eV in the ab plane and 5.67 along c, with a root mean square of 4.87. On their own k-mesh, these sums have 0.37 states per eV and atom at the Fermi level.", "The resistivity times λ is 16.7 × 10⁻¹⁶ Ω m² in the ab plane and 11.4 along c, with a harmonic mean of 14.5."]}, "run_times": {"this_property": ["r²SCAN single point with band energies, 3 runs (5 atoms, 512 k-points): from 13 s (bands at 89 k-points) to 41 s (bands at 320 k-points) on 4 vCPUs (AMD EPYC), summing to 75 s.", "BoltzTraP2, band interpolation and Boltzmann transport, 2 runs (5 atoms, 5 bands): 9 s (210 irreducible k-points) and 10 s (89 irreducible k-points) on 4 vCPUs (AMD EPYC).", "Together these used 6.3 vCPU-minutes."]}}